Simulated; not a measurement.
{"formula": "Zr3NiIr2Ga2Al", "space_group": "Amm2", "property": "Mössbauer parameters", "of": {"nucleus": "193Ir"}, "method": {"name": "r²SCAN", "program": "dft", "known_error": "These runs use's own PAW data, which differ from the ground state's."}, "notes": ["Spin–orbit coupling is left out, which can move the gradients at and beside Ir. In our tests it moved some heavy elements' by next to nothing, and Bi's in Bi₂Se₃ by over half."], "structure": {"cell": {"a": 3.428, "b": 12.371, "c": 7.088}, "sites": [["Zr", "2a", 0, 0, 0], ["Zr", "4d", 0, 0.2013, 0.4032], ["Ni", "2a", 0, 0, 0.6028], ["Ir", "4e", 0.5, 0.1646, 0.106], ["Ga", "4e", 0.5, 0.1267, 0.7269], ["Al", "2b", 0.5, 0, 0.3535]], "relaxed_in": "r²SCAN", "starting_structure": "a calculated one from the Open Quantum Materials Database"}, "values": {"sites": {"Ir": {"isomer_shift_mm_per_s": 1.77, "quadrupole_splitting_mm_per_s": 6.56, "Vzz_1e21_V_per_m2": 42.4, "asymmetry": 0.15, "Vzz_axis": "along a"}}}, "ground_state": {"method": "r²SCAN", "program": "dft", "energy_above_hull_meV_per_atom": 9, "magnetic_order": "none"}, "notes_on_the_results": {"notes": ["The parameters are for atoms at rest. Velocities are for the γ ray of 73 keV. The splitting has the sign of eQVzz, for the ground level's tabulated quadrupole moment Q of +751 mb (Stone, IAEA, INDC(NDS)-0833, 2021).", "By Löwdin's projections in the DFT code, Ir's d orbitals hold 8.02 electrons, and dxy + dx²−y² − (dxz + dyz)/2 − dz² is +0.02, with z along the axis of Vzz. These counts move charge from anions to cations, so they compare only between sites with like neighbours, and to about 0.03 electron. A positive imbalance makes Vzz more positive, but uneven p orbitals, which aren't counted, often outweigh it.", "The isomer shift is against Ir metal, from the density at the nucleus by a straight line that is fitted to the measured shifts of 7 sites. So few sites make the known error itself unsure, and five of them are complex ions, which we calculated in salts of our own choice."]}, "run_times": {"this_property": ["r²SCAN single point with electric field gradients (9 atoms, 2,688 k-points): 2.0 min on 4 vCPUs (Intel Xeon).", "r²SCAN single point with electric field gradients on a coarser k-mesh as a check (9 atoms, 1,344 k-points): 49 s on 4 vCPUs (Intel Xeon).", "r²SCAN single point (9 atoms, 600 k-points): 60 s on 4 vCPUs (AMD EPYC).", "Together these used 15 vCPU-minutes."]}}